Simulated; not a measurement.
{"formula": "SrGe3", "space_group": "I4/mmm", "property": "electron–phonon coupling and superconductivity", "method": {"name": "An attempt at harmonic phonons and their coupling to the electrons by linear response in r²SCAN, without spin–orbit coupling, and then at the isotropic Eliashberg equations, with an assumed μ* of 0.13, the conventional value (arXiv:cond-mat/9604124), which we take at the phonons' root mean square energy", "program": "dft", "known_error": "In our tests, several metals that have been made had an imaginary phonon in PBEsol, and of the 48 that didn't, three had one in r²SCAN."}, "notes": ["The DFT code relaxed the crystal again in r²SCAN, where its volume is the same. Linear response gave its harmonic phonons and their coupling to the electrons, on a mesh that stands for a supercell 16 Å wide. The electrons' smearing of 0.4 eV, with which the phonons were calculated, can hide a weak charge-density wave. For the sums over the Fermi surface, the phonons and their coupling were interpolated onto a much denser mesh.", "The remaining notes are on the crystal's structure and ground state.", "A real form can lie above another if it is made at high pressure or temperature. DFT can also misrank two forms, as r²SCAN puts rutile above anatase, and hcp Co above bcc."], "caution": "Some of these results are doubtful; see the notes after them.", "values": {"electron_phonon_coupling_lambda": null, "superconducting_temperature_K": null}, "structure": {"cell": {"a": 7.761, "c": 12.101}, "sites": [["Sr", "4d", 0, 0.5, 0.25], ["Sr", "4e", 0, 0, 0.1719], ["Ge", "8i", 0.3383, 0, 0], ["Ge", "16m", 0.1819, 0.1819, 0.3957]], "relaxed_in": "r²SCAN", "starting_structure": "a calculated one from the Materials Project"}, "measured": ["The measured electron–phonon coupling is 0.7, by McMillan's formula from the critical temperature, from the heat capacity, on a polycrystal (Castillo Rojas, thesis, 2016).", "The measured superconducting critical temperature is 6 K (Nishikawa et al., Inorganic Chemistry, 2015).", "The coupling isn't measured directly. It is fitted to a tunnelling spectrum, or worked out from the critical temperature with an assumed Coulomb repulsion."], "ground_state": {"method": "r²SCAN", "program": "dft", "energy_above_hull_meV_per_atom": 144, "magnetic_order": "none"}, "notes_on_the_results": {"notes": ["No value is given. Its phonons are real at the calculated wavevectors but come out imaginary between them, as they do in a crystal that is nearly unstable, or on a mesh that is too coarse. There were 2 runs, in which the phonons' mesh, the k-points and the Fermi surface's mesh stood for supercells of the following widths. At 12, 36 and 97 Å, some phonons came out imaginary between the calculated wavevectors, and λ was 1.01. At 16, 31 and 93 Å, some phonons came out imaginary between the calculated wavevectors, and λ was 1.31. No larger mesh was tried, by our limits on a calculation's memory and time.", "The run's numbers follow all the same. They may be far off.", "Coupling: λ = 1.31, with 0.34 states per eV per atom at r²SCAN's Fermi level. The phonons that couple have a logarithmic mean of 7.5 meV and a root mean square of 10.5 meV, so λ⟨ω²⟩ = 144 meV². That product goes inversely as the mass of the atoms that move, so it weighs light atoms most, and compares the strength of scattering only between crystals of like masses. The highest phonon is 27.8 meV.", "Phonons under 7.6 meV give half of λ. By wavevector, the 42% of the zone that couples most strongly gives half. The three lowest of the 48 branches give 39%. By the atoms that move, Sr gives 0.24 and Ge gives 1.07.", "Transition: the isotropic Eliashberg equations give 8.0 K with an assumed repulsion of μ* = 0.13 at the phonons' root mean square energy, 9.2 K with 0.10 and 6.8 K with 0.16. McMillan's formula gives 7.8 K, and Allen and Dynes's 8.6 K.", "The anisotropic equations, which let the gap vary over the Fermi surface as it can in a clean crystal, and follow the density of states away from the Fermi level, give 8.1 K. At a quarter of that temperature, the middle 90% of the states at the Fermi level have gaps of 1.22 to 1.58 meV, a spread of 25% of their mean.", "The coupling makes the electrons 1 + λ = 2.31 times as heavy, and with that their heat capacity over the temperature is γ = 7.49 mJ/(mol K²) per formula unit. The bands alone give a plasma energy of E = 4.8 eV and a Fermi speed of v = 0.77 × 10⁶ m/s, in the mean over directions. Without defects, the London penetration depth is then ħc√(1 + λ)/E = 62 nm. Mitrović's fit gives a superconducting gap of Δ = 1.43 meV for the isotropic transition, and so a coherence length of ħv/(πΔ(1 + λ)) = 49 nm.", "With an eighth of the points on the mesh for the Fermi surface, λ comes out 4% higher, and the transition 0.4 K higher. The full mesh's density of states is within 3% of the converged one. These numbers are from the run at 16, 31 and 93 Å. The usual correction of the interpolated phonons, from a finer mesh of k-points, couldn't be had, so they are interpolated plainly, which can put λ a fifth or more off.", "Its λ is over 1.3, and one so large is often overstated. In our test, three compounds with one got about two to four times the λ that measurements give.", "The remaining notes are on the crystal's structure and ground state.", "Another structure of this formula, one built by analogy with a form of BaGe₃, in space group P6_3/mmc, lies 11 meV per atom below the crystal."]}, "run_times": {"this_property": ["r²SCAN single point, 2 runs (16 atoms): 10 s (3×3×3 k-mesh) and 15 s (245 k-points) on 4 vCPUs (Intel Xeon).", "r²SCAN relaxation (16 atoms, 5×5×5 k-mesh, 7 steps): 29 s on 4 vCPUs (Intel Xeon 6975P-C).", "r²SCAN relaxation (16 atoms, 245 k-points, 5 steps): 4 s on one H100 GPU.", "r²SCAN DFPT electron–phonon coupling with its ground state, Boltzmann resistivity and Eliashberg equations, 2 runs (16 atoms): 8.3 min (4×4×4 k-mesh, 2×2×2 q-mesh, 12×12×12 fine k- and q-mesh) and 71 min (243 k-points, 9-point q-mesh, 4,608-point fine k- and q-mesh) on 60 vCPUs (Intel Xeon).", "Together these used 80 vCPU-hours and 4 s of an H100."]}}